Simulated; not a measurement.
{"material": "amorphous B₂O₃ on Si", "family": "amorphous insulators on silicon, germanium and other cubic channels", "design": {"channel": "Si", "host": "B", "guest": null, "share": 0.1, "nitrogen": 0}, "what": "one periodic stack of amorphous B₂O₃ and Si(001), with two interfaces", "formula": "B58O103Si88", "method": "A stack is periodic, with two abrupt interfaces on Si(001), and has no native oxide, interlayer, hydrogen or fixed charge. The insulator has just enough extra anions to take the electrons of the faces' cut bonds. The insulator was melted and quenched between the faces by the learned potential PET-MAD, with every mass set to 25 u, under restraints that keep the channel whole, its back bonds free of anions, the anions apart and the film unpolarised. Then r²SCAN relaxed it for up to about eight steps at one k-point, with the channel's inner planes held, and lined up the two sides by the potentials at their atoms. The insulator's edges are medians over 6 cells of the glass alone, which PET-MAD quenched and r²SCAN relaxed. They are from PBE0 with 1/ε∞ of exact exchange, in one snapshot of PET-MAD's zero-point and 300 K vibrations. The channel's edges are HSE06's at r²SCAN's lattice, with the valence edge raised as spin–orbit coupling raises r²SCAN's. The code is our DFT code, but for the channel's lattice and spin–orbit shift and the glass's ε∞, which are VASP's.", "check_against_measurements": {"summary": "This method failed its check, against internal photoemission from one group on 12 channels and photoemission from seven groups on silicon. Between channels, a change in the insulator's conduction edge over the channel's valence edge was 0.68 eV off (root mean square), where 0.5 was allowed and predicting no change gives 0.70. A change of insulator was 0.69 eV off for electrons, against 0.64, and 0.87 for holes, against 0.92. Without silica, both were about twice as far off as predicting no change. Against internal photoemission, the conduction edges of insulators other than silica lay 0.5 eV too low on silicon, on average, and 0.5 eV too high on germanium. Barriers for holes were 0.7 eV too high on average, and Al₂O₃'s and HfO₂'s on silicon 0.9 to 2.3 eV too high. Nine of the alloy channels weren't compared, SiGe among them. The channel's gap, which the barrier for electrons subtracts, is unchecked, as are the density, the permittivity and the bonds.", "properties": {}}, "caveats": ["The potential feels no long-range field, and it sets where the ions near the interface end up, and so the interface's dipole. Melting eight pairs again in r²SCAN moved their mean barriers by up to 0.7 eV, and the standard errors leave that out.", "A stack has a gap if r²SCAN gives it over 0.3 eV at its one k-point. The others are averaged in, and the mean is unsound if they are the majority.", "By our own rule, a cell is partly crystallised if its cations' strongest Bragg peak is over half a perfect crystal's. Glassy ones have 0.15 to 0.4 of it, and some lie between.", "The hybrid's gaps of these glasses can miss those of real films by about 2 eV either way. Silica's is 9.9 eV against a measured 8.9 (Afanas'ev and Stesmans, 2000)."], "this_stack": {"electron_barrier_ev": 2.441, "hole_barrier_ev": 6.825, "r2scan_gap_at_one_k_point_ev": 1.123}, "mean_of_all_stacks": {"electron_barrier_ev": 3.426, "hole_barrier_ev": 5.84, "percent_with_a_gap": 100.0}, "partly_crystallised": false, "strongest_bragg_peak_of_the_cations": 0.152, "mean_atom_of_the_channel_faces": {"bonds_to_insulator_anions": 2.125, "bonds_to_insulator_cations": 0.0, "bonds_along_the_face": 0.0, "share_with_under_four_bonds": 0.0}, "largest_force_left_ev_angstrom": 0.222, "quench_ps": 13.8, "structure_from_learned_potential": {"lattice_angstrom": [[10.88, 0.0, 0.0], [0.0, 10.88, 0.0], [0.0, 0.0, 33.897]], "sites_fractional": [["Si", 0.9684, 0.9656, 0.4044], ["Si", 0.2774, 0.2791, 0.4034], ["Si", 0.0024, 0.4925, 0.4081], ["Si", 0.2875, 0.7756, 0.4005], ["Si", 0.5014, 0.997, 0.4043], ["Si", 0.7155, 0.2168, 0.3986], ["Si", 0.483, 0.4806, 0.3964], ["Si", 0.7607, 0.7616, 0.4001], ["Si", 0.1255, 0.3747, 0.3638], ["Si", 0.3731, 0.1228, 0.3645], ["Si", 0.1245, 0.8715, 0.3647], ["Si", 0.3749, 0.6255, 0.3589], ["Si", 0.6249, 0.3697, 0.3591], ["Si", 0.8749, 0.119, 0.3634], ["Si", 0.6222, 0.8744, 0.3612], ["Si", 0.8787, 0.6181, 0.3643], ["Si", 0.0004, 0.2477, 0.3233], ["Si", 0.2455, 0.001, 0.3233], ["Si", 0.0008, 0.7468, 0.3229], ["Si", 0.2459, 0.4991, 0.3212], ["Si", 0.4952, 0.2452, 0.3211], ["Si", 0.7499, 0.9982, 0.3214], ["Si", 0.5018, 0.7496, 0.3203], ["Si", 0.7518, 0.4999, 0.3219], ["Si", 0.125, 0.125, 0.2808], ["Si", 0.375, 0.375, 0.2808], ["Si", 0.125, 0.625, 0.2808], ["Si", 0.375, 0.875, 0.2808], ["Si", 0.625, 0.125, 0.2808], ["Si", 0.875, 0.375, 0.2808], ["Si", 0.625, 0.625, 0.2808], ["Si", 0.875, 0.875, 0.2808], ["Si", 0.0, 0.0, 0.2407], ["Si", 0.25, 0.25, 0.2407], ["Si", 0.0, 0.5, 0.2407], ["Si", 0.25, 0.75, 0.2407], ["Si", 0.5, 0.0, 0.2407], ["Si", 0.75, 0.25, 0.2407], ["Si", 0.5, 0.5, 0.2407], ["Si", 0.75, 0.75, 0.2407], ["Si", 0.125, 0.375, 0.2006], ["Si", 0.375, 0.125, 0.2006], ["Si", 0.125, 0.875, 0.2006], ["Si", 0.375, 0.625, 0.2006], ["Si", 0.625, 0.375, 0.2006], ["Si", 0.875, 0.125, 0.2006], ["Si", 0.625, 0.875, 0.2006], ["Si", 0.875, 0.625, 0.2006], ["Si", 0.0, 0.25, 0.1605], ["Si", 0.25, 0.0, 0.1605], ["Si", 0.0, 0.75, 0.1605], ["Si", 0.25, 0.5, 0.1605], ["Si", 0.5, 0.25, 0.1605], ["Si", 0.75, 0.0, 0.1605], ["Si", 0.5, 0.75, 0.1605], ["Si", 0.75, 0.5, 0.1605], ["Si", 0.125, 0.125, 0.1204], ["Si", 0.375, 0.375, 0.1204], ["Si", 0.125, 0.625, 0.1204], ["Si", 0.375, 0.875, 0.1204], ["Si", 0.625, 0.125, 0.1204], ["Si", 0.875, 0.375, 0.1204], ["Si", 0.625, 0.625, 0.1204], ["Si", 0.875, 0.875, 0.1204], ["Si", 0.0021, 0.9957, 0.0816], ["Si", 0.2522, 0.2489, 0.0814], ["Si", 0.997, 0.5016, 0.0799], ["Si", 0.2539, 0.7497, 0.0791], ["Si", 0.4967, 0.0007, 0.0791], ["Si", 0.7482, 0.2529, 0.0805], ["Si", 0.4978, 0.5027, 0.0803], ["Si", 0.7523, 0.7486, 0.0798], ["Si", 0.1252, 0.3724, 0.0434], ["Si", 0.3764, 0.1327, 0.0388], ["Si", 0.1268, 0.8759, 0.0402], ["Si", 0.3662, 0.6143, 0.0377], ["Si", 0.6208, 0.3773, 0.0407], ["Si", 0.8785, 0.1249, 0.0446], ["Si", 0.6193, 0.8682, 0.0407], ["Si", 0.88, 0.6302, 0.0374], ["Si", 0.0179, 0.2311, 0.0045], ["Si", 0.224, 0.0301, 0.0029], ["Si", 0.0429, 0.7228, 0.9984], ["Si", 0.2379, 0.4815, 0.9968], ["Si", 0.4711, 0.2869, 0.9988], ["Si", 0.7471, 0.0059, 0.008], ["Si", 0.5168, 0.7158, 0.0007], ["Si", 0.7296, 0.5189, 0.0023], ["B", 0.2526, 0.9417, 0.9265], ["B", 0.0062, 0.7796, 0.6584], ["B", 0.4009, 0.5722, 0.6362], ["B", 0.1737, 0.0762, 0.6108], ["B", 0.6252, 0.1606, 0.9543], ["O", 0.4003, 0.9157, 0.5046], ["O", 0.9106, 0.1707, 0.5475], ["O", 0.6151, 0.2335, 0.8702], ["O", 0.2871, 0.963, 0.9646], ["B", 0.401, 0.1061, 0.7576], ["O", 0.651, 0.4329, 0.6252], ["O", 0.176, 0.0195, 0.9081], ["O", 0.9127, 0.5853, 0.5777], ["B", 0.9626, 0.1176, 0.5777], ["B", 0.778, 0.8694, 0.9448], ["O", 0.7505, 0.3629, 0.7485], ["O", 0.3193, 0.6348, 0.6604], ["O", 0.9393, 0.888, 0.6531], ["B", 0.3583, 0.7367, 0.9235], ["B", 0.1018, 0.4888, 0.927], ["O", 0.4882, 0.3839, 0.8447], ["O", 0.3281, 0.6865, 0.5424], ["B", 0.0751, 0.9522, 0.479], ["O", 0.1555, 0.1436, 0.7757], ["O", 0.6513, 0.8619, 0.9458], ["B", 0.9883, 0.9785, 0.632], ["O", 0.3592, 0.0862, 0.7955], ["B", 0.3268, 0.5886, 0.5176], ["O", 0.1488, 0.8274, 0.7534], ["B", 0.698, 0.8655, 0.5304], ["O", 0.6651, 0.1251, 0.6953], ["B", 0.0827, 0.7566, 0.7787], ["B", 0.2636, 0.5583, 0.8868], ["O", 0.9642, 0.7985, 0.5691], ["B", 0.7543, 0.5937, 0.8135], ["O", 0.3408, 0.6198, 0.9138], ["O", 0.2173, 0.3323, 0.6338], ["O", 0.9133, 0.4063, 0.4351], ["O", 0.5003, 0.9817, 0.6914], ["O", 0.7614, 0.2585, 0.6492], ["B", 0.0327, 0.284, 0.7004], ["B", 0.5672, 0.8738, 0.5911], ["B", 0.5105, 0.9324, 0.4858], ["B", 0.6907, 0.3898, 0.7825], ["O", 0.1303, 0.2099, 0.7074], ["O", 0.5319, 0.245, 0.9556], ["B", 0.1027, 0.384, 0.6368], ["O", 0.1405, 0.1926, 0.5097], ["B", 0.6092, 0.303, 0.5313], ["O", 0.7904, 0.4493, 0.9643], ["O", 0.6431, 0.2955, 0.8038], ["B", 0.8747, 0.3676, 0.7431], ["O", 0.8642, 0.8615, 0.4142], ["B", 0.4384, 0.4957, 0.8482], ["O", 0.0675, 0.7585, 0.6922], ["B", 0.4082, 0.7043, 0.5738], ["O", 0.2564, 0.7097, 0.4432], ["B", 0.7549, 0.3605, 0.6256], ["O", 0.1845, 0.439, 0.9524], ["B", 0.9322, 0.8478, 0.533], ["O", 0.8414, 0.8076, 0.9173], ["B", 0.5501, 0.397, 0.6472], ["B", 0.5444, 0.5126, 0.5092], ["O", 0.6137, 0.8842, 0.502], ["O", 0.6803, 0.5071, 0.7974], ["O", 0.7088, 0.2284, 0.536], ["O", 0.5749, 0.7614, 0.8877], ["B", 0.1661, 0.1139, 0.5387], ["O", 0.1441, 0.6146, 0.9961], ["O", 0.6483, 0.1038, 0.9896], ["O", 0.366, 0.3883, 0.991], ["O", 0.2518, 0.0252, 0.5393], ["O", 0.0623, 0.7961, 0.8162], ["O", 0.5521, 0.5447, 0.4336], ["O", 0.0018, 0.6936, 0.6296], ["B", 0.5086, 0.9108, 0.6588], ["B", 0.192, 0.613, 0.458], ["O", 0.0097, 0.0041, 0.4493], ["B", 0.2363, 0.0999, 0.8037], ["B", 0.5715, 0.7934, 0.9253], ["O", 0.1414, 0.5473, 0.8938], ["O", 0.4633, 0.8146, 0.5784], ["B", 0.5841, 0.305, 0.839], ["O", 0.6742, 0.8702, 0.57], ["B", 0.2718, 0.2618, 0.6063], ["O", 0.2788, 0.8151, 0.699], ["O", 0.5982, 0.6198, 0.4958], ["O", 0.3139, 0.5011, 0.8555], ["O", 0.1163, 0.9947, 0.6337], ["O", 0.7099, 0.6702, 0.8429], ["O", 0.0595, 0.4509, 0.6056], ["B", 0.9947, 0.8374, 0.8465], ["O", 0.2793, 0.1352, 0.6157], ["O", 0.0298, 0.7974, 0.8836], ["O", 0.5036, 0.2641, 0.5491], ["O", 0.9482, 0.4565, 0.7592], ["O", 0.6972, 0.1261, 0.9231], ["O", 0.0045, 0.0918, 0.8739], ["O", 0.626, 0.6204, 0.9865], ["O", 0.0276, 0.9062, 0.5135], ["B", 0.8999, 0.0393, 0.8589], ["O", 0.3013, 0.3009, 0.5696], ["O", 0.6094, 0.1165, 0.4012], ["O", 0.4578, 0.7959, 0.6598], ["O", 0.5521, 0.2881, 0.6674], ["B", 0.5959, 0.6741, 0.8583], ["O", 0.6212, 0.414, 0.5133], ["O", 0.9178, 0.0568, 0.609], ["O", 0.5688, 0.9435, 0.6249], ["O", 0.519, 0.0003, 0.4529], ["O", 0.5223, 0.0989, 0.7485], ["B", 0.958, 0.6943, 0.5914], ["O", 0.5001, 0.6046, 0.8471], ["B", 0.6603, 0.2226, 0.6708], ["O", 0.8781, 0.3142, 0.4976], ["O", 0.8312, 0.935, 0.9742], ["O", 0.2953, 0.8335, 0.9095], ["B", 0.9395, 0.4757, 0.5959], ["O", 0.9287, 0.276, 0.7226], ["O", 0.3805, 0.3845, 0.4148], ["B", 0.9065, 0.4096, 0.9547], ["B", 0.8486, 0.3276, 0.4585], ["B", 0.9545, 0.5686, 0.7765], ["B", 0.2348, 0.2344, 0.4848], ["O", 0.2018, 0.9501, 0.4756], ["B", 0.1985, 0.1648, 0.7377], ["B", 0.6187, 0.6255, 0.4558], ["O", 0.0312, 0.3656, 0.6692], ["B", 0.8288, 0.2406, 0.526], ["O", 0.0986, 0.119, 0.576], ["O", 0.1182, 0.129, 0.9889], ["B", 0.1269, 0.0597, 0.8729], ["O", 0.8734, 0.613, 0.8041], ["O", 0.0923, 0.5662, 0.4386], ["O", 0.2137, 0.2387, 0.4457], ["O", 0.2012, 0.0704, 0.8413], ["O", 0.3459, 0.2619, 0.5013], ["O", 0.4226, 0.5044, 0.518], ["B", 0.9675, 0.7914, 0.918], ["O", 0.9761, 0.4853, 0.9319], ["O", 0.3188, 0.1413, 0.7291], ["O", 0.9045, 0.9253, 0.8418], ["O", 0.7558, 0.2576, 0.4437], ["O", 0.4284, 0.6077, 0.5988], ["B", 0.3837, 0.2781, 0.5396], ["O", 0.0268, 0.7713, 0.9527], ["O", 0.4666, 0.7601, 0.9495], ["O", 0.8178, 0.8509, 0.518], ["O", 0.0516, 0.6404, 0.7668], ["B", 0.3496, 0.7497, 0.6734], ["B", 0.5623, 0.0711, 0.7111], ["B", 0.1647, 0.7984, 0.7142], ["O", 0.228, 0.5643, 0.4935], ["B", 0.2863, 0.9599, 0.5051], ["O", 0.7013, 0.7054, 0.4408], ["O", 0.4483, 0.4667, 0.6513], ["O", 0.79, 0.1013, 0.8604], ["B", 0.7029, 0.1547, 0.8834], ["O", 0.853, 0.3872, 0.602], ["O", 0.9484, 0.2982, 0.9676], ["O", 0.3905, 0.8781, 0.408]]}, "structure_after_r2scan": {"lattice_angstrom": [[10.88, 0.0, 0.0], [0.0, 10.88, 0.0], [0.0, 0.0, 33.897]], "sites_fractional": [["Si", 0.9808, 0.9639, 0.403], ["Si", 0.2805, 0.2856, 0.4011], ["Si", 0.0027, 0.5033, 0.4039], ["Si", 0.2875, 0.7741, 0.3971], ["Si", 0.4972, 0.0003, 0.4029], ["Si", 0.7168, 0.2127, 0.3988], ["Si", 0.4889, 0.4811, 0.3946], ["Si", 0.7662, 0.7712, 0.3983], ["Si", 0.1271, 0.3799, 0.3629], ["Si", 0.3729, 0.127, 0.3637], ["Si", 0.1272, 0.8706, 0.3619], ["Si", 0.379, 0.6241, 0.3579], ["Si", 0.6284, 0.3662, 0.3589], ["Si", 0.8803, 0.1197, 0.3648], ["Si", 0.6241, 0.8799, 0.361], ["Si", 0.8776, 0.6249, 0.3624], ["Si", 0.0012, 0.2493, 0.3231], ["Si", 0.2481, 0.0031, 0.3221], ["Si", 0.0011, 0.7486, 0.321], ["Si", 0.2485, 0.5007, 0.3202], ["Si", 0.4964, 0.2464, 0.3203], ["Si", 0.7534, 0.0011, 0.3213], ["Si", 0.5049, 0.7521, 0.3201], ["Si", 0.7519, 0.4996, 0.3214], ["Si", 0.125, 0.125, 0.2808], ["Si", 0.375, 0.375, 0.2808], ["Si", 0.125, 0.625, 0.2808], ["Si", 0.375, 0.875, 0.2808], ["Si", 0.625, 0.125, 0.2808], ["Si", 0.875, 0.375, 0.2808], ["Si", 0.625, 0.625, 0.2808], ["Si", 0.875, 0.875, 0.2808], ["Si", 0.0, 0.0, 0.2407], ["Si", 0.25, 0.25, 0.2407], ["Si", 0.0, 0.5, 0.2407], ["Si", 0.25, 0.75, 0.2407], ["Si", 0.5, 0.0, 0.2407], ["Si", 0.75, 0.25, 0.2407], ["Si", 0.5, 0.5, 0.2407], ["Si", 0.75, 0.75, 0.2407], ["Si", 0.125, 0.375, 0.2006], ["Si", 0.375, 0.125, 0.2006], ["Si", 0.125, 0.875, 0.2006], ["Si", 0.375, 0.625, 0.2006], ["Si", 0.625, 0.375, 0.2006], ["Si", 0.875, 0.125, 0.2006], ["Si", 0.625, 0.875, 0.2006], ["Si", 0.875, 0.625, 0.2006], ["Si", 0.0, 0.25, 0.1605], ["Si", 0.25, 0.0, 0.1605], ["Si", 0.0, 0.75, 0.1605], ["Si", 0.25, 0.5, 0.1605], ["Si", 0.5, 0.25, 0.1605], ["Si", 0.75, 0.0, 0.1605], ["Si", 0.5, 0.75, 0.1605], ["Si", 0.75, 0.5, 0.1605], ["Si", 0.125, 0.125, 0.1204], ["Si", 0.375, 0.375, 0.1204], ["Si", 0.125, 0.625, 0.1204], ["Si", 0.375, 0.875, 0.1204], ["Si", 0.625, 0.125, 0.1204], ["Si", 0.875, 0.375, 0.1204], ["Si", 0.625, 0.625, 0.1204], ["Si", 0.875, 0.875, 0.1204], ["Si", 0.002, 0.9955, 0.0808], ["Si", 0.2514, 0.2487, 0.0808], ["Si", 0.9968, 0.5014, 0.0797], ["Si", 0.252, 0.7515, 0.0789], ["Si", 0.4954, 0.0023, 0.0786], ["Si", 0.7479, 0.2519, 0.0802], ["Si", 0.4983, 0.5024, 0.0807], ["Si", 0.7529, 0.7482, 0.0795], ["Si", 0.1226, 0.3715, 0.0427], ["Si", 0.3745, 0.1331, 0.0366], ["Si", 0.1266, 0.8769, 0.0379], ["Si", 0.3624, 0.6116, 0.0386], ["Si", 0.6199, 0.3774, 0.0404], ["Si", 0.8758, 0.1223, 0.0433], ["Si", 0.6193, 0.8689, 0.0406], ["Si", 0.8797, 0.6289, 0.0363], ["Si", 0.0133, 0.2317, 0.0041], ["Si", 0.2196, 0.0341, 1.0], ["Si", 0.044, 0.72, 0.9973], ["Si", 0.2366, 0.4793, 0.9962], ["Si", 0.4699, 0.291, 0.9982], ["Si", 0.7459, 0.0022, 0.0059], ["Si", 0.5159, 0.7127, 0.0041], ["Si", 0.726, 0.5196, 0.0018], ["B", 0.2459, 0.9422, 0.9216], ["B", 0.9645, 0.8423, 0.6602], ["B", 0.399, 0.584, 0.6462], ["B", 0.1299, 0.1266, 0.6126], ["B", 0.6307, 0.1693, 0.9542], ["O", 0.4213, 0.9746, 0.5178], ["O", 0.9028, 0.2216, 0.5401], ["O", 0.6215, 0.2428, 0.8698], ["O", 0.2758, 0.9773, 0.9586], ["B", 0.4439, 0.1203, 0.7557], ["O", 0.6725, 0.4668, 0.6368], ["O", 0.1754, 0.012, 0.897], ["O", 0.9049, 0.6225, 0.5854], ["B", 0.9393, 0.159, 0.5707], ["B", 0.7706, 0.856, 0.9441], ["O", 0.8035, 0.372, 0.7607], ["O", 0.3129, 0.6433, 0.6698], ["O", 0.8864, 0.9373, 0.6483], ["B", 0.3493, 0.7353, 0.9259], ["B", 0.0977, 0.4847, 0.927], ["O", 0.4732, 0.3599, 0.8371], ["O", 0.2975, 0.6938, 0.5535], ["B", 0.1, 0.9575, 0.4797], ["O", 0.2174, 0.2074, 0.779], ["O", 0.644, 0.86, 0.9429], ["B", 0.939, 0.027, 0.6274], ["O", 0.4113, 0.1156, 0.7947], ["B", 0.2953, 0.6184, 0.5212], ["O", 0.1282, 0.8796, 0.7546], ["B", 0.7029, 0.9052, 0.5243], ["O", 0.663, 0.1161, 0.682], ["B", 0.0754, 0.8195, 0.7859], ["B", 0.2649, 0.5523, 0.8897], ["O", 0.9507, 0.8318, 0.5692], ["B", 0.7607, 0.6099, 0.819], ["O", 0.3358, 0.6171, 0.9168], ["O", 0.2426, 0.3997, 0.6316], ["O", 0.9045, 0.4158, 0.4273], ["O", 0.5081, 0.9617, 0.6877], ["O", 0.7701, 0.274, 0.6492], ["B", 0.0884, 0.3473, 0.7079], ["B", 0.5686, 0.8665, 0.5848], ["B", 0.5075, 0.9732, 0.4871], ["B", 0.7311, 0.3868, 0.7931], ["O", 0.1939, 0.2832, 0.7119], ["O", 0.5373, 0.2526, 0.9553], ["B", 0.1291, 0.4471, 0.6416], ["O", 0.1395, 0.2116, 0.5082], ["B", 0.5973, 0.3607, 0.5337], ["O", 0.7846, 0.4525, 0.9626], ["O", 0.6514, 0.2958, 0.8022], ["B", 0.9235, 0.403, 0.7549], ["O", 0.8727, 0.8654, 0.4147], ["B", 0.4427, 0.4696, 0.8534], ["O", 0.011, 0.8412, 0.6974], ["B", 0.3966, 0.6968, 0.5792], ["O", 0.2485, 0.7181, 0.441], ["B", 0.7714, 0.3887, 0.6325], ["O", 0.1784, 0.4322, 0.9521], ["B", 0.9358, 0.8765, 0.5311], ["O", 0.8311, 0.7781, 0.9199], ["B", 0.5691, 0.4259, 0.6568], ["B", 0.5159, 0.5577, 0.5058], ["O", 0.6266, 0.9397, 0.495], ["O", 0.7327, 0.4883, 0.817], ["O", 0.7034, 0.2969, 0.5413], ["O", 0.5502, 0.753, 0.8887], ["B", 0.1597, 0.1442, 0.5401], ["O", 0.1487, 0.6157, 0.9921], ["O", 0.6459, 0.0982, 0.9868], ["O", 0.3663, 0.3917, 0.9875], ["O", 0.2438, 0.0567, 0.5463], ["O", 0.0448, 0.8837, 0.8187], ["O", 0.5633, 0.5491, 0.4305], ["O", 0.9865, 0.7518, 0.6337], ["B", 0.4872, 0.91, 0.6517], ["B", 0.1762, 0.6313, 0.4577], ["O", 0.0431, 0.995, 0.4466], ["B", 0.2934, 0.1489, 0.806], ["B", 0.557, 0.7915, 0.9262], ["O", 0.1414, 0.5422, 0.8936], ["O", 0.4862, 0.7805, 0.573], ["B", 0.5838, 0.2993, 0.8365], ["O", 0.6707, 0.8888, 0.5628], ["B", 0.2603, 0.3031, 0.6072], ["O", 0.2293, 0.8309, 0.6949], ["O", 0.5586, 0.6628, 0.4885], ["O", 0.3208, 0.493, 0.8593], ["O", 0.0628, 0.0521, 0.6354], ["O", 0.6882, 0.6885, 0.8401], ["O", 0.0694, 0.5109, 0.6127], ["B", 0.9879, 0.8773, 0.855], ["O", 0.2307, 0.187, 0.6226], ["O", 0.0103, 0.7852, 0.881], ["O", 0.4939, 0.314, 0.5507], ["O", 0.9826, 0.501, 0.7712], ["O", 0.7135, 0.1504, 0.924], ["O", 0.0466, 0.1435, 0.8597], ["O", 0.6219, 0.6212, 0.9853], ["O", 0.0429, 0.9122, 0.5132], ["B", 0.9303, 0.097, 0.8645], ["O", 0.2874, 0.3125, 0.5685], ["O", 0.6139, 0.1114, 0.4067], ["O", 0.3922, 0.8292, 0.6485], ["O", 0.5656, 0.3082, 0.6712], ["B", 0.5896, 0.6621, 0.8635], ["O", 0.6012, 0.4672, 0.5133], ["O", 0.88, 0.0934, 0.5983], ["O", 0.5602, 0.9308, 0.6198], ["O", 0.4732, 0.012, 0.4519], ["O", 0.5555, 0.0827, 0.7424], ["B", 0.9467, 0.7377, 0.5949], ["O", 0.532, 0.5531, 0.8618], ["B", 0.6662, 0.2318, 0.6681], ["O", 0.854, 0.3717, 0.494], ["O", 0.8262, 0.9296, 0.9709], ["O", 0.2852, 0.8275, 0.9089], ["B", 0.9469, 0.52, 0.6042], ["O", 0.9892, 0.3273, 0.7312], ["O", 0.385, 0.3881, 0.4141], ["B", 0.9008, 0.4108, 0.9543], ["B", 0.839, 0.3518, 0.454], ["B", 0.9659, 0.6169, 0.7853], ["B", 0.2358, 0.2491, 0.483], ["O", 0.2271, 0.9673, 0.4828], ["B", 0.2548, 0.219, 0.7404], ["B", 0.6088, 0.6459, 0.4513], ["O", 0.0736, 0.4293, 0.677], ["B", 0.8154, 0.2997, 0.5239], ["O", 0.0753, 0.1557, 0.5742], ["O", 0.1128, 0.1324, 0.986], ["B", 0.1598, 0.0916, 0.8663], ["O", 0.8603, 0.6627, 0.8015], ["O", 0.0841, 0.5722, 0.4384], ["O", 0.2175, 0.2459, 0.4443], ["O", 0.2591, 0.1184, 0.8431], ["O", 0.3442, 0.2837, 0.5009], ["O", 0.3964, 0.5417, 0.5162], ["B", 0.9579, 0.7752, 0.9181], ["O", 0.9719, 0.4836, 0.9307], ["O", 0.3626, 0.1664, 0.7283], ["O", 0.9111, 0.9727, 0.8655], ["O", 0.7569, 0.2643, 0.4433], ["O", 0.4098, 0.6071, 0.6071], ["B", 0.3752, 0.3068, 0.5392], ["O", 0.0276, 0.7666, 0.9507], ["O", 0.4549, 0.765, 0.9514], ["O", 0.8259, 0.8971, 0.5142], ["O", 0.062, 0.6949, 0.7809], ["B", 0.3089, 0.7688, 0.6719], ["B", 0.5752, 0.0556, 0.7034], ["B", 0.1234, 0.8461, 0.7156], ["O", 0.1955, 0.6073, 0.4975], ["B", 0.2994, 0.9944, 0.5142], ["O", 0.6999, 0.7201, 0.439], ["O", 0.4715, 0.4992, 0.6642], ["O", 0.832, 0.1758, 0.8661], ["B", 0.7233, 0.1887, 0.8859], ["O", 0.8744, 0.4201, 0.6121], ["O", 0.941, 0.2996, 0.9675], ["O", 0.3921, 0.8751, 0.4035]]}, "definitions": "The barrier for holes is the channel's valence edge less the insulator's, and that for electrons is the insulator's conduction edge less the channel's. By our own rule, the glass's valence edge passes over one filled level for every 20 anions, which in oxides usually puts it 0.2 to 0.7 eV under the highest, and with nitrogen can put it further. Its conduction edge passes over up to as many empty levels that are spread over fewer than ten atoms.", "run_times": ["r²SCAN and HSE06 on the channel's crystal in our DFT code (8 atoms): 26 s on 16 vCPUs (Intel Xeon).", "melt, quench and vibrations of the glass with PET-MAD, 6 runs (130 atoms): 1,594 to 1,760 s each on 4 vCPUs (Intel Xeon).", "r²SCAN relaxation of the glass in our DFT code, 6 runs (130 atoms): 505 to 1,236 s each on 16 vCPUs (AMD EPYC, Intel Xeon).", "levels of the glass in our DFT code, once with HSE06 and twice with dielectric-dependent PBE0, 6 runs (130 atoms): 222 to 370 s each on 16 vCPUs (AMD EPYC, Intel Xeon).", "melt and quench of the insulator on the channel with PET-MAD, 10 runs (249 atoms): 623 to 1,571 s each on 16 vCPUs (AMD EPYC, Intel Xeon).", "r²SCAN relaxation of the stack in our DFT code, 10 runs (249 atoms): 131 to 528 s each on 16 vCPUs (AMD EPYC, Intel Xeon)."]}